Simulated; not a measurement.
{"formula": "Fe2Co", "space_group": "P2_1/m", "property": "relaxed structure and formation energy", "method": {"name": "r²SCAN", "program": "dft", "known_error": "On magnetic metals in our tests, it missed measured formation enthalpies by 0.08 eV per atom and volumes by 2% on average. Its competing phases and elements may have used any of our builds. Put on one zero, their energies agreed within 0.13 meV per atom in nine of ten, but about one magnetic run in fifty ended in another state."}, "notes": ["A learned potential took the relaxation's first steps, and DFT finished it. No distortion of lower symmetry was looked for, except any that an order of spins or orbitals brings, so the crystal may be unstable against one.", "The hull is built from a list of measured and predicted phases of these elements, in the same method. Most of those were relaxed by a learned potential and then loosely by DFT, which in a few left the potential's cell as it was.", "In our tests the cohesive energies of 22 transition metals missed by 0.4 eV per atom on average, and a compound carries its elements' errors in proportion.", "The states at the Fermi level are averaged over about 0.1 eV.", "A label such as Fe1 counts that element's sites, in the structure's order.", "The formation energy is relative to ferromagnetic bcc Fe and ferromagnetic fcc Co (lower in r²SCAN than its usual form).", "r²SCAN puts the magnetic metals Cr, Fe and Co too low in energy beside many of their compounds, so one that has been made can seem unstable, most of all where that element is among its competing phases. In our tests, the formation energies of CoSb, Co₂P, Zr₂Co, HfCo₂, FeGe, FeSi and Cr₃Si lay about 0.1 to 0.2 eV per atom above measured ones, but those of Pt's alloys with Cr or Fe (CrPt₃, FePt, FePt₃ and Fe₃Pt) lay about as far below.", "r²SCAN can give a metal moments that are too large, or that the real one lacks, and can choose the wrong order."], "values": {"formation_energy_eV_per_atom": -0.101, "energy_above_hull_meV_per_atom": 64, "cohesive_energy_eV_per_atom": 4.79, "band_gap_eV": 0.0, "states_at_fermi_level_per_eV_per_atom": 0.36, "unenhanced_sommerfeld_coefficient_mJ_per_K2_per_mol_of_atoms": 0.86, "density_g_per_cm3": 8.25, "volume_Å3_per_atom": 11.45, "magnetic_order": "ferromagnetic", "kind_of_order_is_decided_in_this_method": true, "net_moment_μB_per_formula_unit": 7.27, "dimensions_of_bonding": 3, "is_polar": false, "nearest_neighbours_Å": {"Fe–Co": 2.43}, "neighbours": {"Fe1": "6 Co (3 at 2.43, 1 at 2.81 and 2 at 2.83 Å) and 8 Fe (5 at 2.46 to 2.50 and 3 at 2.83 to 2.89 Å)", "Fe2": "2 Co at 2.45 and 2.85 Å and 12 Fe (7 at 2.45 to 2.50 and 5 at 2.83 to 2.89 Å)", "Co": "8 Fe (4 at 2.43 to 2.45 and 4 at 2.81 to 2.85 Å) and 6 Co (4 at 2.46 and 2 at 2.84 Å)"}, "lowest_mixture_of_other_formulas": [{"formula": "Fe5Co3", "space_group": "Im-3m", "share_of_atoms": 0.533, "formation_energy_eV_per_atom": -0.182, "structure_is_from": "the Materials Project"}, {"formula": "Fe5Co2", "space_group": "R-3m", "share_of_atoms": 0.467, "formation_energy_eV_per_atom": -0.146, "structure_is_from": "Alexandria"}], "energy_above_that_mixture_meV_per_atom": 64}, "structure": {"cell": {"a": 2.464, "b": 4.004, "c": 6.965, "beta": 90.25}, "sites": [["Fe", "2e", -0.0076, 0.25, 0.2558], ["Fe", "2e", 0.6605, 0.25, 0.9163], ["Co", "2e", 0.3327, 0.25, 0.5843]], "relaxed_in": "r²SCAN", "before_relaxation": {"source": "a calculated one from the Alexandria database", "space_group": "P2_1/m", "cell": {"a": 2.466, "b": 4.019, "c": 6.964, "beta": 90.38}, "sites": [["Fe", "2e", 0.0001, 0.25, 0.2545], ["Fe", "2e", 0.6611, 0.25, 0.9171], ["Co", "2e", 0.3255, 0.25, 0.5853]]}}, "notes_on_the_results": {"notes": ["Another structure of this formula, one from Alexandria in space group Cmmm, lies 62 meV per atom below the crystal. That structure has a formation energy of −0.163 eV per atom and 11.4 Å³ per atom, and is listed with 6 atoms in its primitive cell. On its own mesh of k-points, that structure's gap is zero in r²SCAN."]}, "run_times": {"relaxation_and_ground_state": ["The learned potential PET-OMat, first guess at the structure, which DFT may not use (6 atoms): 10 s on 4 vCPUs (AMD EPYC).", "r²SCAN single point, 11 runs (6 atoms): from 10 s (448 k-points, light settings) to 46 s (448 k-points, spin-polarised, light settings) on 4 vCPUs (Intel Xeon), summing to 4.6 min.", "r²SCAN single point, 30 runs (spin-polarised): from 6 s (12 atoms, 224 k-points, light settings) to 39 s (12 atoms, 240 k-points, light settings) on 16 vCPUs, summing to 6.9 min.", "r²SCAN relaxation, 5 runs (spin-polarised): from 12 s (6 atoms, 576 k-points, 6 steps) to 40 s (6 atoms, 528 k-points, 8 steps) on 16 vCPUs, summing to 2.0 min.", "r²SCAN single point with band energies, 2 runs (6 atoms, 1,260 k-points, bands at 406 k-points, spin-polarised): 27 to 30 s each on 16 vCPUs (Intel Xeon).", "Together these used 2.9 vCPU-hours."]}}